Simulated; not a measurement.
{"formula": "K3NS2O6·H2O", "space_group": "P-1", "property": "band gap", "method": {"name": "HSE06, without phonons or spin–orbit coupling, but for the values that name the coupling", "program": "dft"}, "notes": ["Coordinates of k are in the reciprocal axes of the conventional cell."], "values": {"band_gap_eV": 6.55, "gap_type": "indirect", "valence_top_at": "zone-boundary point k = (0.5, 0, 0)", "conduction_bottom_at": "Γ", "least_direct_gap_eV": 6.61, "least_direct_gap_at": "Γ", "band_gap_with_spin_orbit_eV": 6.55}, "structure": {"cell": {"a": 6.727, "b": 7.881, "c": 8.194, "alpha": 98.49, "beta": 91.01, "gamma": 103.4}, "sites": [["K", "2i", 0.1692, 0.169, 0.4255], ["K", "2i", 0.1839, 0.5537, 0.7601], ["K", "2i", 0.2965, 0.1516, 0.9342], ["N", "2i", 0.2525, 0.6229, 0.1243], ["H", "2i", 0.2719, 0.7962, 0.5253], ["H", "2i", 0.4048, 0.9503, 0.6507], ["S", "2i", 0.1842, 0.8066, 0.1475], ["S", "2i", 0.3547, 0.5611, 0.2777], ["O", "2i", 0.0239, 0.808, 0.2686], ["O", "2i", 0.103, 0.8163, 0.9823], ["O", "2i", 0.2162, 0.5541, 0.4167], ["O", "2i", 0.2652, 0.897, 0.6075], ["O", "2i", 0.3609, 0.9587, 0.1999], ["O", "2i", 0.3805, 0.3838, 0.2141], ["O", "2i", 0.4458, 0.317, 0.6698]], "relaxed_in": "r²SCAN", "starting_structure": "a measured one from the Crystallography Open Database"}, "ground_state": {"method": "r²SCAN", "program": "dft", "energy_above_hull_meV_per_atom": 92, "band_gap_eV": 5.51, "magnetic_order": "none"}, "notes_on_the_results": {"notes": ["Spin–orbit coupling doesn't change the gap in r²SCAN on this structure, and so is taken not to change HSE06's."], "on_the_method": {"known_error": "In our tests on 19 crystals other than halides to which it gave over 6 eV, HSE06 missed the measured gap, mostly an edge of absorption, by 0.65 eV on average, and was usually too narrow."}}, "run_times": {"this_property": ["HSE06 single point with band energies (30 atoms, 18 k-points, bands at 6 k-points): 30 s on 16 vCPUs (AMD EPYC).", "r²SCAN+SOC single point with band energies (30 atoms, 24 k-points, with a search for the band edges over many further k-points): 28 s on 16 vCPUs (AMD EPYC).", "Together these used 15 vCPU-minutes.", "Of these, the runs added for a study of the band edges with spin–orbit coupling (methods run: r²SCAN+SOC) used 7.5 vCPU-minutes.", "A calculation may also rest on runs that weren't added for it."]}}